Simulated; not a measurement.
{"material": "amorphous Zr₆₃Hf₃₇ oxide", "family": "amorphous high-κ oxides", "design": {"base": "Hf", "second": "Zr", "second_percent": 63, "third": null, "third_percent": 0, "fourth": null, "fourth_percent": 0, "nitrogen": 0}, "nominal_atomic_percent": {"Hf": 12.33, "O": 66.67, "Zr": 21.0}, "method": "The learned potential PET-MAD-S 1.6 cooled 6 melts of about 100 atoms (starting temperature 4000 to 4500 K) at 89 to 98 K/ps, with its pressure corrected to DFT's, to 45% of their starting temperature, and then to 300 K in a few ps. r²SCAN+rVV10 then relaxed each glass's atoms and volume at 0 K. Springs kept the hot anions from pairing. So fast a quench leaves more disorder than a real glass has, and the composition may really crystallise or unmix. VASP then calculated the cells in r²SCAN+rVV10 at one k-point, without spin. A cell counts as relaxed if no force is over 0.15 eV/Å. A learned potential proposes how the ions follow a strain or a field, and directions in which it slides are pinned. That can leave one cell's modulus a fifth too high. The moduli are Voigt's averages, an upper bound. Neighbours are counted within 1.32 times the cation's usual distance to its three nearest anions, and their means are over the cations. The mean bond length averages each kind of bond's median. The formation energy is from the elements' crystals and molecules, whose runs had their own cutoff and k-meshes, with no correction. The electrons' responses are plain r²SCAN's. The spectrum is of independent electrons on a finer mesh, with the empty bands raised by HSE06's shift. Tauc's line is fitted where α is 30,000 to 200,000 per cm, and no gap is given where it ends well below the cells' lowest transitions. The index is at 633 nm, from ε∞ in a finite field, with that spectrum's dispersion.", "check_against_measurements": {"summary": "Against measurements on dense films and bulk glasses of oxides and oxynitrides, this method's mean error, and its root-mean-square error in a change, were: density 1% low and 5% (45 cases); Young's modulus 18% low and 21% (29 cases); index 1% high and 3% (34 cases); dielectric constant κ 3% low and 37% (76 cases); Tauc gap 13% low and 23% (31 cases, and 1 with no value). Over amorphous materials of all sorts, they were 1% high and 2% for 50 bond lengths, and 1% high and 13% for 53 coordination numbers. No formation energy or thermal conductivity was compared.", "properties": {"density": {"bar": "met", "least_change_taken_as_resolved": "12%"}, "Young's modulus": {"bar": "missed, with an error in a change of 21% (23% among films), against a bar of 11% and 64% for predicting no change", "least_change_taken_as_resolved": "26%"}, "refractive index": {"bar": "missed, with an error in a change of 4.1% among films, against a bar of 3.5% and 19% for predicting no change", "least_change_taken_as_resolved": "7%"}, "dielectric constant κ": {"bar": "missed, with an error in a change of 37% (45% among films), against a bar of 15% and 90% for predicting no change", "least_change_taken_as_resolved": "57%"}, "Tauc gap": {"bar": "missed, with an error in a change of 23%, against a bar of 9% and 39% for predicting no change", "least_change_taken_as_resolved": "26%"}, "mean bond length": {"bar": "missed, with an error in a change of 2.7% among films, against a bar of 2% and 22% for predicting no change", "least_change_taken_as_resolved": "4%"}, "mean coordination number": {"bar": "missed, with an error in a change of 13% (15% among films), against a bar of 10% and 69% for predicting no change", "least_change_taken_as_resolved": "17%"}}}, "known_limit": "In the comparison with measurements, five of nine films with much La or Zr had a calculated κ of 1.6 to 1.8 times the measured one, though two of LaLuO₃ had a third too little. So a rise in κ that comes from adding either may not be real.", "density_g_per_cm3": {"mean": 7.016, "standard_error": 0.038, "cells": 6}, "youngs_modulus_gpa": {"mean": 141.925, "standard_error": 4.954, "cells": 6}, "refractive_index": {"mean": 2.169, "standard_error": 0.012, "cells": 4}, "static_dielectric_constant": {"mean": 22.099, "standard_error": 0.679, "cells": 4}, "tauc_gap_ev": {"mean": 5.08, "standard_error": 0.077, "cells": 4}, "mean_coordination": {"mean": 6.555, "standard_error": 0.033, "cells": 6}, "mean_bond_length_angstrom": {"mean": 2.127, "standard_error": 0.002, "cells": 6}, "formation_energy_ev_per_atom": {"mean": -3.681, "standard_error": 0.003, "cells": 6}, "reuss_lower_bound_on_youngs_modulus_gpa": 124.353, "neighbours": {"Hf": {"O": {"number": 6.514, "median_distance_angstrom": 2.104}}, "O": {"Hf": {"number": 1.205, "median_distance_angstrom": 2.104}, "Zr": {"number": 2.072, "median_distance_angstrom": 2.14}}, "Zr": {"O": {"number": 6.579, "median_distance_angstrom": 2.14}}}, "spectrum": {"note": "Near and below the gap it includes the defect states that so fast a quench leaves.", "photon_energy_ev": [4.1, 4.6, 5.1, 5.6, 6.1, 6.6, 7.1, 7.6, 8.1], "epsilon_2": [0.0, 0.002, 0.056, 0.415, 1.44, 3.018, 4.421, 5.448, 5.908]}, "notes_on_the_results": {"remarks": ["HSE06's highest filled and lowest empty levels at Γ, which may be a defect's, lie 4.62, 5.02, 4.99, 4.94 eV apart in the cells. It puts the six levels on each side of the gap 1.13 eV further apart, on average, than r²SCAN does.", "Tauc's line is fitted to the cells' mean r²SCAN spectrum of independent electrons, raised by that much, where α is 30,000 to 200,000 cm⁻¹. α first reaches 10,000 cm⁻¹ at 5.25 eV and 100,000 cm⁻¹ at 5.90 eV.", "The cells' own indices are 2.198, 2.152, 2.177, 2.148, and those cells' mean density is 7.032 g/cm³."]}, "run_times": ["melt and quench on the learned potential PET-MAD-S 1.6 (with VASP's single points, to correct its pressure), 6 runs (99 to 102 atoms): 5,651 to 7,674 s each on 4 vCPUs (AMD EPYC, Intel Xeon).", "r²SCAN+rVV10 relaxation in VASP, 6 runs (99 to 102 atoms): 286 to 479 s each on 16 vCPUs (AMD EPYC).", "r²SCAN response to a field in VASP, 4 runs (99 to 102 atoms): 1,575 to 2,517 s each on 16 vCPUs (AMD EPYC).", "r²SCAN+rVV10 force constants in VASP, 4 runs (99 to 102 atoms): 413 to 582 s each on 16 vCPUs (AMD EPYC, Intel Xeon).", "r²SCAN+rVV10 elastic constants in VASP, 6 runs (99 to 102 atoms): 880 to 1,472 s each on 16 vCPUs (AMD EPYC, Intel Xeon).", "HSE06 levels in VASP, 4 runs (99 to 102 atoms): 322 to 346 s each on 16 vCPUs (AMD EPYC).", "r²SCAN optical spectrum in VASP, 4 runs (99 to 102 atoms): 559 to 1,189 s each on 16 vCPUs (AMD EPYC, Intel Xeon)."]}